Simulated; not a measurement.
{"formula": "Sr7Sb3O2", "space_group": "I4/mmm", "property": "optical response and colour of a metal", "method": {"name": "r²SCAN+rVV10", "program": "dft", "known_error": "In our tests on 21 metals, its reflectance near 633 nm missed the measured one by 4 percentage points in the median, but by 19 to 28 in copper, TiN and AuAl₂, and in an earlier test by 38 in VN."}, "notes": ["The spectrum is that of independent particles, without local fields or spin–orbit coupling. The free electrons' damping isn't calculated, but taken as 0.1 eV. The transitions between bands are smeared by 0.1 eV, and their lifetimes, which would smooth peaks and dips, are left out.", "A reflectance is a flat surface's at normal incidence, and the colour is that of its mirror reflection in daylight. They and ε are means over polarisations. The film is free-standing and has that mean ε, and the sunlight is AM1.5G. The sphere is far smaller than the wavelength, and a value for a range is a mean over photon energy.", "The lowest plasmon is taken as the first energy at which ε₁ rises through zero with an ε₂ under 2, or under 5 if that zero is sharp. The strongest peak of energy loss can lie far higher. Over 8 eV ε₁ often grazes zero, so the plasmon can be many eV wide, and another zero could have counted. Its energy hasn't been tested against measurement."], "values": {"unscreened_plasma_energy_of_free_electrons_eV": 1.93, "least_unscreened_plasma_energy_over_polarisations_eV": 1.01, "polarisation_of_plasmon_and_onset": "across c", "lowest_plasmon_eV": 8.72, "interband_onset_eV": null, "reflectance_percent": {"450 nm": 33, "550 nm": 24, "633 nm": 17, "650 nm": 16}, "permittivity_at_633_nm": {"ε1": 6.0, "ε2": 0.24}, "interband_ε2": {"0.5 eV": 14, "0.75 eV": 9.5, "1 eV": 6.3, "1.25 eV": 2.5, "1.5 eV": 1.5, "2 eV": 0.16, "3 eV": 9.0, "5 eV": 6.2}, "colour_CIELAB": {"L*": 56, "a*": -3, "b*": -14, "C*": 14}, "sunlight_absorbed_by_an_opaque_piece_percent": 74, "daylight_through_a_10_nm_film_percent": 80, "width_of_hyperbolic_range_eV": 0.04, "absorption_of_a_small_sphere_in_water_um2_per_um3": {"400 to 700 nm": 4.1, "700 to 1350 nm": 10}, "mean_interband_ε2_from_800_to_2500_nm": 6.2}, "structure": {"cell": {"a": 5.004, "c": 27.47}, "sites": [["Sr", "2a", 0, 0, 0], ["Sr", "4e", 0, 0, 0.2004], ["Sr", "8g", 0, 0.5, 0.0945], ["Sb", "2b", 0, 0, 0.5], ["Sb", "4e", 0, 0, 0.3212], ["O", "4e", 0, 0, 0.0917]], "relaxed_in": "r²SCAN+rVV10", "starting_structure": "a calculated one from the Alexandria database"}, "ground_state": {"method": "r²SCAN+rVV10", "program": "dft", "energy_above_hull_meV_per_atom": 53, "magnetic_order": "none"}, "notes_on_the_results": {"notes": ["The free electrons' plasma energy is 1.93 eV (2.3 across c and 1.0 along c). The plasmon is given for light polarised across c, where the crystal conducts best. That polarisation's ε₁ first rises through zero at 1.16 eV, but with an ε₂ of 3.4 that is too damped to count as a plasmon. With such a loss a zero counts only if its width is under a fifth of its energy, and this one's width is 0.70 eV. The lowest zero that is sharp, or has little loss, is the plasmon at 8.72 eV.", "Up to 8 eV, the mean ε₂ of the transitions between bands has local peaks of 10 at 3.2 eV and 9.5 at 4.4 eV. For light polarised across c, the ε₂ of the transitions between bands is already over 1 at 0.3 eV, the lowest energy that is looked at, so no onset is given. But it falls under 1 higher up. Counting only energies below 5 eV, it stays there longest from 1.73 eV, and that stretch ends at 2.38 eV. A clear window, in which it stays under 1 just above the plasmon, is looked for only where the plasmon lies under 5 eV.", "At 633 nm, depending on the polarisation, it reflects 16% across c and 20% along c, a contrast of 4 points.", "Between 0.5 and 5 eV, a small sphere of it in water absorbs with its most prominent peak at 1.14 eV, where its cross-section for each volume is 19 μm² per μm³ and ε is −1.4 + 4.8i for the polarisation that absorbs most. By 5 eV that cross-section has risen further, to 68. The sphere's plasmon needs ε₁ near −3.5 and a small ε₂.", "From 0.3 eV, the lowest energy that is looked at, to 0.92 eV, ε₁ is negative for one polarisation and positive for another, and that is the widest of several such stretches. But to count as hyperbolic it has to be larger in size than ε₂ in both, and no such range is 0.05 eV wide. Within that stretch it comes nearest at 0.30 eV, where ε is −39 + 34i across c and 9.8 + 5.6i along c."]}, "run_times": {"this_property": ["r²SCAN+rVV10 single point with independent-particle optics (12 atoms, 243 k-points, 196 bands, k·p interpolation between the k-points): 2.2 min on 4 vCPUs (AMD EPYC)."]}}